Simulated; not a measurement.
{"formula": "Zn2NiTa2O8", "space_group": "C2/c", "property": "electronic permittivity and Born charges", "method": {"name": "HSE06 perturbation theory, with the ions held, on the structure from r²SCAN+U (U = 2.4 eV on Ni), in its magnetic order", "program": "dft", "known_error": "In our tests of HSE06 on 15 magnetic insulators, beside four in which it gave no value or didn't finish, the electronic permittivity was typically 6% from the measured one, and no crystal's mean error was much over 10%, except in two compounds of Eu, whose values were 20 and 51% too high."}, "notes": ["The indices and the reflectance, at normal incidence, hold well below the gap and above the vibrations, and the polarisability is by Clausius and Mossotti's relation. A single permittivity is a mean over directions, and the single index and the reflectance follow from the mean electronic permittivity. The principal indices are listed lowest first, and the birefringence is their spread.", "Tensors have x along a and y in the plane of a and b, and a Born tensor is that of the atom at its site's listed position, with a row for each direction of the field. An element's sites are numbered in the structure's order.", "The structure's stability wasn't tested in HSE06.", "The values leave out spin–orbit coupling.", "The remaining notes are on the crystal's structure and ground state.", "In our tests on oxides of divalent Mn or Ni, the gap in r²SCAN with a U was mostly too narrow, by up to 1.8 eV.", "r²SCAN+U can choose the wrong magnetic order, or give one to a crystal that really has none."], "caution": "The crystal's structure or ground state is in some doubt; see the notes after the results.", "structure": {"cell": {"a": 18.934, "b": 5.855, "c": 5.199, "beta": 90.23}, "sites": [["Zn", "8f", 0.2194, 0.155, 0.2641], ["Ni", "4e", 0, 0.1402, 0.25], ["Ta", "8f", 0.1134, 0.339, 0.7611], ["O", "8f", 0.058, 0.121, 0.914], ["O", "8f", 0.068, 0.3843, 0.4229], ["O", "8f", 0.1785, 0.3992, 0.06], ["O", "8f", 0.1926, 0.1456, 0.634]], "relaxed_in": "r²SCAN+U (U = 2.4 eV on Ni)", "starting_structure": "a calculated one from the Materials Project"}, "values": {"electronic_permittivity": 4.28, "refractive_index": 2.07, "principal_refractive_indices": [2.037, 2.063, 2.103], "birefringence": 0.065, "reflectance_below_the_gap": 0.121, "electronic_polarisability_Å3_per_formula_unit": 18.0, "electronic_permittivity_tensor": [[4.17, 0, -0.08], [0, 4.26, 0], [-0.08, 0, 4.4]], "born_charges_e": [{"site": "Zn", "mean": 2.35, "tensor": [[2.35, 0.01, 0.08], [-0.08, 2.38, 0.12], [0.03, -0.21, 2.33]]}, {"site": "Ni", "mean": 2.54, "tensor": [[2.75, 0, 0], [0, 2.57, 0], [-0.01, 0, 2.29]]}, {"site": "Ta", "mean": 5.86, "tensor": [[5.35, 0.12, -0.31], [-0.23, 5.68, -0.28], [-0.29, 0.21, 6.54]]}, {"site": "O1", "mean": -2.25, "tensor": [[-2.31, -1.25, 0.79], [-1.21, -2.61, 0.63], [0.71, 0.52, -1.84]]}, {"site": "O2", "mean": -2.43, "tensor": [[-1.77, -0.6, -0.47], [-0.5, -2.29, 0.77], [-0.52, 0.83, -3.24]]}, {"site": "O3", "mean": -2.47, "tensor": [[-2.4, 0.37, -0.53], [0.43, -2.1, -0.42], [-0.48, -0.53, -2.9]]}, {"site": "O4", "mean": -2.32, "tensor": [[-2.59, 0.68, 0.45], [0.92, -2.33, -0.33], [0.56, -0.24, -2.04]]}]}, "ground_state": {"method": "r²SCAN+U", "program": "dft", "energy_above_hull_meV_per_atom": 9, "magnetic_order": "ferromagnetic", "kind_of_order_is_decided_in_this_method": false}, "notes_on_the_results": {"notes": ["The remaining notes are on the crystal's structure and ground state.", "The magnetic order is undecided, since the lowest states are too close to rank with confidence.", "The gap depends on the order: in r²SCAN+U and on the same k-points, another state, with opposed spins and no net moment, has a gap that is 0.17 eV wider."]}, "run_times": {"this_property": ["HSE06 single point (26 atoms, 15 k-points, spin-polarised): 30 s on 16 vCPUs (AMD EPYC).", "HSE06 DFPT permittivity and Born charges with their ground state (26 atoms, 15 k-points, further k-points of its own for the field's response, spin-polarised): 6.8 min on 32 vCPUs (Intel Xeon).", "Together these used 3.8 vCPU-hours."]}}